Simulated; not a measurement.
{"material": "amorphous Al₀.₈Ta₀.₂O₁.₇ on monolayer WS₂", "family": "amorphous insulators on monolayer channels", "design": {"channel": "WS2", "host": "Al", "guest": "Ta", "share": 0.2, "nitrogen": 0}, "what": "one periodic stack of amorphous Al₀.₈Ta₀.₂O₁.₇ and monolayer WS₂, with two interfaces", "formula": "Al37Ta9W12H8O82S24", "method": "A stack is periodic, with one perfect trigonal prismatic sheet of 12 formula units between the two faces of a film of the insulator. The film was melted and quenched alone by the learned potential PET-MAD, with every mass set to 25 u, and four hydrogens on each face, which extra anions balance (two H₂O in an oxide). Restraints kept it within 21 Å, the anions apart, and each hydrogen on an anion near its face. That potential, with D3's dispersion, laid the sheet on the film and set the stack's height. Then r²SCAN+rVV10 relaxed its atoms for up to about eight steps at Γ, and r²SCAN at one other k-point lined up the sheet and the film's middle by the potentials at their atoms. The insulator's edges are medians over 6 cells of the glass alone, which PET-MAD quenched and r²SCAN relaxed. They are from PBE0 with 1/ε∞ of exact exchange, in one snapshot of PET-MAD's zero-point and 300 K vibrations. The sheet is cut from the 2H crystal, as r²SCAN+rVV10 relaxes that. Its edges are the free sheet's in HSE06, each moved as spin–orbit coupling moves r²SCAN's. The code is our DFT code, but for the crystal, the spin–orbit shifts and the glass's ε∞, which are VASP's.", "check_against_measurements": {"summary": "This method failed its check, against 20 barriers for holes by photoemission on MoS₂ and WS₂ of one or more layers. A change of insulator was 1.31 eV off (root mean square), where 0.5 was allowed and predicting no change gives 1.28. The values were 1.0 eV off, and the worst, one each of TiO₂ and ZnO, 2.5 eV. Three changes of channel on silica were 0.95 eV off, against 0.57. Six conduction edges by internal photoemission were from 0.4 eV too low to 1.4 eV too high. These figures are from before hydrogen was tethered to the anions in the melt. The channel's gap, which the barrier for electrons subtracts, is unchecked, as are the density, the permittivity and the bonds.", "properties": {}}, "caveats": ["The barriers rest on the dipoles of the film's faces, which the potential and the assumed amount of hydrogen set, and the standard errors leave that out. The potential feels no long-range field, and nothing keeps a film unpolarised. So a stack's barriers are for the film's middle, between faces whose own can differ by 2 eV. An insulator that is grown on a sheet may meet it quite differently, and its screening of the sheet's gap isn't included.", "A stack has a gap if r²SCAN gives it over 0.3 eV at its one k-point. The others are averaged in, and the mean is unsound if they are the majority.", "By our own rule, a cell is partly crystallised if its cations' strongest Bragg peak is over half a perfect crystal's. Glassy ones have 0.15 to 0.4 of it, and some lie between.", "The hybrid's gaps of these glasses can miss those of real films by about 2 eV either way. Silica's is 9.9 eV against a measured 8.9 (Afanas'ev and Stesmans, 2000).", "The quick quench leaves defects in some films, such as molecules of water, or silicon with under four anions."], "against_photoemission": "This very pair wasn't compared. In the check's Al₂O₃ on monolayer WS₂, the barrier for holes is 0.32 eV above one group's measured value. This design may miss by another amount.", "this_stack": {"electron_barrier_ev": 1.433, "hole_barrier_ev": 3.577, "r2scan_gap_at_one_k_point_ev": 2.453}, "mean_of_all_stacks": {"electron_barrier_ev": 1.822, "hole_barrier_ev": 3.184, "percent_with_a_gap": 100.0}, "partly_crystallised": false, "strongest_bragg_peak_of_the_cations": 0.305, "closest_pair_across_without_hydrogen": {"atoms": "S–O", "angstrom": 2.78}, "hydrogens_on_no_anion": 0, "oxygens_with_two_or_more_hydrogens": 0, "quench_ps": 14.4, "structure_from_learned_potential": {"lattice_angstrom": [[10.97, 0.0, 0.0], [-5.485, 9.5, 0.0], [0.0, 0.0, 25.676]], "sites_fractional": [["W", 0.1405, 0.6409, 0.0531], ["S", 0.8072, 0.3066, 0.9917], ["S", 0.8066, 0.3076, 0.1131], ["W", 0.3069, 0.9737, 0.0523], ["S", 0.9742, 0.6402, 0.9918], ["S", 0.9718, 0.6399, 0.1131], ["W", 0.1395, 0.1401, 0.0523], ["S", 0.8075, 0.8073, 0.9912], ["S", 0.8058, 0.8059, 0.1126], ["W", 0.3074, 0.4741, 0.0526], ["S", 0.9736, 0.1413, 0.9916], ["S", 0.9732, 0.1403, 0.1135], ["W", 0.4739, 0.8068, 0.0527], ["S", 0.141, 0.4748, 0.9929], ["S", 0.1399, 0.4736, 0.1137], ["W", 0.4715, 0.3052, 0.0508], ["S", 0.1399, 0.9734, 0.9915], ["S", 0.1399, 0.9735, 0.1132], ["W", 0.6397, 0.6405, 0.0515], ["S", 0.3048, 0.307, 0.991], ["S", 0.3078, 0.3068, 0.1128], ["W", 0.8072, 0.9738, 0.0523], ["S", 0.473, 0.6404, 0.9912], ["S", 0.4751, 0.6403, 0.1132], ["W", 0.6404, 0.1404, 0.0523], ["S", 0.3069, 0.8064, 0.992], ["S", 0.3075, 0.8083, 0.1136], ["W", 0.8068, 0.4729, 0.0519], ["S", 0.4738, 0.1392, 0.9909], ["S", 0.474, 0.1419, 0.1126], ["W", 0.9734, 0.8069, 0.0524], ["S", 0.6406, 0.4734, 0.9906], ["S", 0.6368, 0.4709, 0.1105], ["W", 0.9734, 0.3067, 0.0527], ["S", 0.6405, 0.9738, 0.9915], ["S", 0.641, 0.9745, 0.1132], ["Ta", 0.2048, 0.7426, 0.6013], ["O", 0.7997, 0.941, 0.7385], ["O", 0.4826, 0.4366, 0.8763], ["Al", 0.8804, 0.3642, 0.4916], ["Ta", 0.3893, 0.9937, 0.7751], ["Al", 0.7989, 0.8088, 0.7825], ["Ta", 0.7924, 0.6983, 0.266], ["Al", 0.1707, 0.2313, 0.6094], ["O", 0.6288, 0.7984, 0.5372], ["Al", 0.6811, 0.5325, 0.7018], ["O", 0.2417, 0.4119, 0.7169], ["Al", 0.5021, 0.086, 0.4532], ["O", 0.5428, 0.2549, 0.4586], ["O", 0.3058, 0.305, 0.3777], ["Al", 0.6973, 0.9755, 0.5233], ["O", 0.7003, 0.3777, 0.7102], ["Al", 0.8556, 0.8692, 0.6859], ["O", 0.0698, 0.1541, 0.7539], ["O", 0.5894, 0.1157, 0.2991], ["O", 0.0792, 0.0117, 0.3754], ["Al", 0.6666, 0.3506, 0.7804], ["O", 0.797, 0.7111, 0.7239], ["O", 0.7114, 0.0765, 0.5812], ["O", 0.4355, 0.9638, 0.708], ["O", 0.4742, 0.7256, 0.7129], ["O", 0.6222, 0.7219, 0.8083], ["O", 0.5284, 0.3646, 0.3088], ["O", 0.9945, 0.1533, 0.5984], ["Al", 0.1712, 0.4464, 0.3191], ["O", 0.7673, 0.4053, 0.5324], ["Al", 0.9433, 0.5251, 0.328], ["O", 0.1894, 0.8436, 0.3496], ["Al", 0.8835, 0.2559, 0.3805], ["O", 0.0917, 0.2061, 0.4521], ["O", 0.865, 0.0145, 0.5031], ["O", 0.3788, 0.0726, 0.5526], ["O", 0.5015, 0.3764, 0.5536], ["O", 0.9469, 0.8588, 0.2365], ["O", 0.7471, 0.5946, 0.2031], ["O", 0.8856, 0.0952, 0.3717], ["Al", 0.3012, 0.8696, 0.4043], ["Al", 0.4349, 0.2227, 0.5927], ["O", 0.2417, 0.0285, 0.7397], ["O", 0.7411, 0.8305, 0.6344], ["Al", 0.4622, 0.7175, 0.7836], ["O", 0.3548, 0.5258, 0.3112], ["O", 0.991, 0.8038, 0.4456], ["Al", 0.1941, 0.3505, 0.7815], ["O", 0.8462, 0.3448, 0.6232], ["Al", 0.5092, 0.7015, 0.3208], ["Al", 0.5231, 0.5297, 0.8187], ["O", 0.1149, 0.5717, 0.3037], ["O", 0.7835, 0.1732, 0.7037], ["Al", 0.9027, 0.618, 0.4452], ["Al", 0.2263, 0.971, 0.512], ["Al", 0.2299, 0.7618, 0.2969], ["O", 0.2371, 0.2357, 0.8207], ["O", 0.2669, 0.7104, 0.4276], ["O", 0.0231, 0.9743, 0.6689], ["Al", 0.1847, 0.6487, 0.4852], ["O", 0.6732, 0.3243, 0.2201], ["O", 0.8063, 0.2687, 0.4363], ["Al", 0.7988, 0.9059, 0.3731], ["O", 0.1852, 0.8157, 0.2404], ["O", 0.2774, 0.6618, 0.6519], ["O", 0.5651, 0.0174, 0.5032], ["Al", 0.8379, 0.491, 0.5943], ["O", 0.8605, 0.7991, 0.339], ["Al", 0.5296, 0.045, 0.5732], ["Al", 0.8818, 0.2219, 0.5902], ["O", 0.8161, 0.5426, 0.2919], ["O", 0.2452, 0.9843, 0.8295], ["Ta", 0.1113, 0.193, 0.3831], ["O", 0.4046, 0.7985, 0.3088], ["Al", 0.0205, 0.8272, 0.3739], ["O", 0.9584, 0.2894, 0.5287], ["O", 0.5608, 0.1869, 0.6232], ["O", 0.5109, 0.4963, 0.6846], ["Al", 0.1298, 0.0481, 0.7921], ["Ta", 0.6593, 0.3102, 0.2883], ["O", 0.481, 0.5411, 0.4824], ["Ta", 0.8864, 0.1414, 0.7552], ["Al", 0.7072, 0.2555, 0.6682], ["O", 0.8326, 0.7345, 0.5357], ["O", 0.8363, 0.34, 0.33], ["O", 0.0277, 0.344, 0.7856], ["O", 0.2068, 0.7947, 0.5282], ["O", 0.8025, 0.3917, 0.8211], ["Al", 0.6233, 0.6343, 0.4367], ["Al", 0.6154, 0.3941, 0.4988], ["O", 0.4365, 0.8799, 0.6053], ["O", 0.612, 0.4766, 0.7764], ["O", 0.0711, 0.3662, 0.3759], ["O", 0.0839, 0.0016, 0.5187], ["O", 0.9531, 0.6278, 0.3799], ["O", 0.2541, 0.5682, 0.5269], ["O", 0.2479, 0.4129, 0.6166], ["Ta", 0.3686, 0.5333, 0.6713], ["Al", 0.9102, 0.8772, 0.4888], ["Al", 0.9033, 0.3192, 0.8365], ["Al", 0.0371, 0.16, 0.5176], ["O", 0.7576, 0.8152, 0.4352], ["Al", 0.4331, 0.831, 0.6711], ["Al", 0.5438, 0.9647, 0.3339], ["O", 0.3633, 0.5312, 0.8017], ["O", 0.2849, 0.1744, 0.6342], ["O", 0.9645, 0.9039, 0.8087], ["O", 0.5496, 0.6001, 0.3737], ["Al", 0.4399, 0.435, 0.3424], ["O", 0.4857, 0.9909, 0.3938], ["O", 0.2224, 0.2765, 0.5401], ["O", 0.9867, 0.3427, 0.8949], ["O", 0.4137, 0.8439, 0.8013], ["O", 0.8051, 0.1314, 0.8181], ["O", 0.7173, 0.5442, 0.4551], ["O", 0.5339, 0.1695, 0.7881], ["O", 0.4812, 0.5912, 0.5955], ["O", 0.7415, 0.5619, 0.6264], ["O", 0.3078, 0.9877, 0.4522], ["Ta", 0.3575, 0.4769, 0.5396], ["O", 0.0194, 0.6071, 0.5964], ["O", 0.1976, 0.8766, 0.6395], ["Ta", 0.6872, 0.7033, 0.5821], ["O", 0.6261, 0.7015, 0.272], ["O", 0.6384, 0.8757, 0.3456], ["Al", 0.1914, 0.0137, 0.6733], ["O", 0.1133, 0.2699, 0.2969], ["O", 0.9975, 0.5466, 0.4772], ["H", 0.7202, 0.4943, 0.203], ["H", 0.1514, 0.2438, 0.2682], ["H", 0.2196, 0.8075, 0.2068], ["H", 0.0359, 0.8601, 0.2307], ["H", 0.3092, 0.2726, 0.8478], ["H", 0.5502, 0.4231, 0.8954], ["H", 0.0314, 0.4334, 0.9111], ["H", 0.2139, 0.9308, 0.8613]]}, "structure_after_r2scan": {"lattice_angstrom": [[10.97, 0.0, 0.0], [-5.485, 9.5, 0.0], [0.0, 0.0, 25.676]], "sites_fractional": [["W", 0.1261, 0.6236, 0.0529], ["S", 0.7929, 0.2889, 0.9909], ["S", 0.7927, 0.2891, 0.1132], ["W", 0.2929, 0.9563, 0.0519], ["S", 0.9601, 0.6224, 0.9911], ["S", 0.9581, 0.6225, 0.1135], ["W", 0.1254, 0.1228, 0.0518], ["S", 0.7931, 0.7898, 0.9903], ["S", 0.7921, 0.7897, 0.1125], ["W", 0.2942, 0.4567, 0.0525], ["S", 0.9595, 0.1237, 0.9906], ["S", 0.9591, 0.1223, 0.1132], ["W", 0.4597, 0.7893, 0.0523], ["S", 0.1281, 0.4582, 0.9928], ["S", 0.1264, 0.4559, 0.1138], ["W", 0.4578, 0.2876, 0.0509], ["S", 0.1259, 0.956, 0.9908], ["S", 0.1257, 0.956, 0.1129], ["W", 0.6261, 0.6231, 0.0514], ["S", 0.2912, 0.2896, 0.9905], ["S", 0.293, 0.2885, 0.113], ["W", 0.7932, 0.9565, 0.0516], ["S", 0.459, 0.6231, 0.9908], ["S", 0.4612, 0.6232, 0.1135], ["W", 0.626, 0.123, 0.052], ["S", 0.2924, 0.7888, 0.9913], ["S", 0.2934, 0.7906, 0.1136], ["W", 0.7928, 0.4553, 0.0519], ["S", 0.4591, 0.1214, 0.9902], ["S", 0.4593, 0.1233, 0.1129], ["W", 0.9588, 0.789, 0.0519], ["S", 0.6267, 0.4556, 0.9905], ["S", 0.6229, 0.4533, 0.1111], ["W", 0.9592, 0.2892, 0.0522], ["S", 0.6256, 0.9558, 0.9909], ["S", 0.6269, 0.9567, 0.1131], ["Ta", 0.2096, 0.7473, 0.6009], ["O", 0.8043, 0.9432, 0.7383], ["O", 0.484, 0.4382, 0.8753], ["Al", 0.8859, 0.3697, 0.4918], ["Ta", 0.3928, 0.9967, 0.7755], ["Al", 0.8027, 0.8114, 0.7826], ["Ta", 0.7935, 0.7035, 0.2651], ["Al", 0.1755, 0.2358, 0.6097], ["O", 0.6332, 0.8047, 0.5377], ["Al", 0.6849, 0.5358, 0.7017], ["O", 0.2413, 0.4135, 0.7158], ["Al", 0.5065, 0.092, 0.4533], ["O", 0.5463, 0.2604, 0.4595], ["O", 0.3079, 0.3076, 0.3765], ["Al", 0.7021, 0.9813, 0.5232], ["O", 0.7046, 0.3812, 0.7101], ["Al", 0.8596, 0.8717, 0.6857], ["O", 0.0749, 0.1563, 0.7531], ["O", 0.5952, 0.1226, 0.3002], ["O", 0.0757, 0.0144, 0.3776], ["Al", 0.6698, 0.3539, 0.7802], ["O", 0.8013, 0.7142, 0.7237], ["O", 0.7166, 0.0822, 0.581], ["O", 0.4393, 0.9679, 0.708], ["O", 0.4771, 0.7294, 0.7128], ["O", 0.6255, 0.7245, 0.8079], ["O", 0.5353, 0.3724, 0.3101], ["O", 0.9995, 0.1585, 0.5986], ["Al", 0.1748, 0.4521, 0.319], ["O", 0.7727, 0.4111, 0.5326], ["Al", 0.9475, 0.5324, 0.3273], ["O", 0.1926, 0.8498, 0.3504], ["Al", 0.8879, 0.2632, 0.3801], ["O", 0.0973, 0.2165, 0.4526], ["O", 0.8699, 0.0202, 0.5032], ["O", 0.3832, 0.0782, 0.553], ["O", 0.5082, 0.3837, 0.5545], ["O", 0.9433, 0.8673, 0.2352], ["O", 0.7438, 0.5967, 0.2033], ["O", 0.8894, 0.1023, 0.3717], ["Al", 0.3062, 0.876, 0.4043], ["Al", 0.4401, 0.2286, 0.593], ["O", 0.2447, 0.0304, 0.7397], ["O", 0.7425, 0.834, 0.6351], ["Al", 0.466, 0.7206, 0.7835], ["O", 0.3584, 0.5317, 0.3122], ["O", 0.9963, 0.8077, 0.4463], ["Al", 0.1975, 0.3518, 0.7806], ["O", 0.8515, 0.3509, 0.6232], ["Al", 0.5129, 0.7075, 0.3217], ["Al", 0.5264, 0.5323, 0.8183], ["O", 0.1195, 0.5782, 0.304], ["O", 0.7902, 0.1762, 0.7017], ["Al", 0.907, 0.6223, 0.4453], ["Al", 0.2312, 0.9771, 0.5121], ["Al", 0.2341, 0.7679, 0.2976], ["O", 0.2415, 0.2386, 0.8202], ["O", 0.2724, 0.7171, 0.4279], ["O", 0.0269, 0.9758, 0.6678], ["Al", 0.1896, 0.6547, 0.4854], ["O", 0.6766, 0.3294, 0.2207], ["O", 0.8115, 0.2756, 0.4363], ["Al", 0.8061, 0.9125, 0.3726], ["O", 0.1838, 0.8219, 0.2427], ["O", 0.282, 0.666, 0.6516], ["O", 0.5693, 0.0227, 0.5033], ["Al", 0.8421, 0.4964, 0.5946], ["O", 0.8647, 0.803, 0.3385], ["Al", 0.534, 0.0501, 0.5732], ["Al", 0.8867, 0.2272, 0.5906], ["O", 0.8221, 0.55, 0.2907], ["O", 0.2483, 0.9877, 0.8298], ["Ta", 0.1141, 0.1987, 0.3837], ["O", 0.4088, 0.8052, 0.3099], ["Al", 0.0229, 0.8312, 0.3745], ["O", 0.9631, 0.2949, 0.5291], ["O", 0.5661, 0.1922, 0.623], ["O", 0.5144, 0.5007, 0.6851], ["Al", 0.1342, 0.0509, 0.7924], ["Ta", 0.6645, 0.3169, 0.2886], ["O", 0.4879, 0.5501, 0.4838], ["Ta", 0.8915, 0.1446, 0.7542], ["Al", 0.7123, 0.2597, 0.668], ["O", 0.8385, 0.7427, 0.5368], ["O", 0.842, 0.3476, 0.3297], ["O", 0.0304, 0.3446, 0.7853], ["O", 0.2118, 0.8008, 0.528], ["O", 0.8059, 0.3936, 0.8204], ["Al", 0.6289, 0.6413, 0.4372], ["Al", 0.6206, 0.4, 0.4994], ["O", 0.4415, 0.8849, 0.6052], ["O", 0.6159, 0.48, 0.7759], ["O", 0.0757, 0.3724, 0.376], ["O", 0.0891, 0.0081, 0.5184], ["O", 0.9552, 0.6318, 0.3799], ["O", 0.2574, 0.5741, 0.5277], ["O", 0.2537, 0.4177, 0.6162], ["Ta", 0.3721, 0.5375, 0.6718], ["Al", 0.9156, 0.883, 0.4888], ["Al", 0.9039, 0.3184, 0.836], ["Al", 0.0415, 0.1657, 0.5177], ["O", 0.7648, 0.8217, 0.4352], ["Al", 0.4368, 0.8355, 0.6709], ["Al", 0.5502, 0.971, 0.3344], ["O", 0.367, 0.5335, 0.8002], ["O", 0.2898, 0.179, 0.6347], ["O", 0.9683, 0.9075, 0.8087], ["O", 0.5524, 0.6049, 0.3748], ["Al", 0.4438, 0.4408, 0.3427], ["O", 0.4909, 0.9963, 0.3944], ["O", 0.2276, 0.281, 0.5404], ["O", 0.9853, 0.3353, 0.8941], ["O", 0.417, 0.8464, 0.801], ["O", 0.8044, 0.132, 0.8158], ["O", 0.7219, 0.5501, 0.4559], ["O", 0.537, 0.1732, 0.7877], ["O", 0.484, 0.5981, 0.5958], ["O", 0.7453, 0.5665, 0.627], ["O", 0.3126, 0.9934, 0.4524], ["Ta", 0.3609, 0.4823, 0.5402], ["O", 0.0234, 0.6135, 0.5964], ["O", 0.2035, 0.881, 0.6398], ["Ta", 0.6909, 0.7085, 0.5822], ["O", 0.6276, 0.706, 0.2726], ["O", 0.6434, 0.881, 0.3465], ["Al", 0.1959, 0.0174, 0.6732], ["O", 0.1146, 0.2762, 0.2966], ["O", 0.0028, 0.5519, 0.4773], ["H", 0.7191, 0.497, 0.2028], ["H", 0.1479, 0.2481, 0.2669], ["H", 0.2042, 0.8031, 0.2082], ["H", 0.0339, 0.8717, 0.2303], ["H", 0.3117, 0.2751, 0.8479], ["H", 0.5495, 0.4295, 0.8976], ["H", 0.0449, 0.4263, 0.909], ["H", 0.2202, 0.9379, 0.8624]]}, "definitions": "The barrier for holes is the channel's valence edge less the insulator's, and that for electrons is the insulator's conduction edge less the channel's. By our own rule, the glass's valence edge passes over one filled level for every 20 anions, which in oxides usually puts it 0.2 to 0.7 eV under the highest, and with nitrogen can put it further. Its conduction edge passes over up to as many empty levels that are spread over fewer than ten atoms.", "run_times": ["r²SCAN and HSE06 on the channel in our DFT code, 2 runs (3 to 12 atoms): 22 to 28 s each on 16 vCPUs (AMD EPYC, Intel Xeon).", "melt, quench and vibrations of the glass with PET-MAD, 6 runs (119 atoms): 1,177 to 2,408 s each on 4 vCPUs (AMD EPYC, Intel Xeon).", "r²SCAN relaxation of the glass in our DFT code, 6 runs (119 atoms): 113 to 443 s each on 16 vCPUs (AMD EPYC, Intel Xeon).", "levels of the glass in our DFT code, once with HSE06 and twice with dielectric-dependent PBE0, 6 runs (119 atoms): 193 to 352 s each on 16 vCPUs (AMD EPYC, Intel Xeon).", "melt and quench of the film with PET-MAD, 16 runs (136 atoms): 1,854 to 2,427 s each on 4 vCPUs (AMD EPYC).", "relaxation of the sheet on the film with PET-MAD and D3, 16 runs (172 atoms): 475 to 859 s each on 4 vCPUs (AMD EPYC).", "r²SCAN+rVV10 relaxation of the stack in our DFT code, 16 runs (172 atoms): 51 to 138 s each on 16 vCPUs (AMD EPYC, Intel Xeon)."]}